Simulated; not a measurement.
{"formula": "SnWO4", "space_group": "P2_13", "property": "surface energy and band edges", "of": {"face": "(1 1 0)", "termination": "SnO, with O at 0.21 Å beneath it as cut"}, "method": {"name": "r²SCAN on a slab, with HSE06 for the band edges that are marked so", "program": "dft", "known_error": "In our tests on ten faces, ionisation energies were on average 0.4 eV off in HSE06 and 0.8 in r²SCAN, and up to 1.1 and 1.7 too low (MgO), and seven faces' affinities 0.3 and 0.4 eV off on average, and up to 0.9 and 1.2; the surface energy is untested."}, "notes": ["The band edges are the crystal's own, and leave out the face's states in the gap.", "The cut breaks 2.6 Sn–O (2.18 Å) bonds per nm², besides 7.8 Sn–O (2.86 Å) contacts, for the two new faces together.", "The slab is bare and stoichiometric. A learned potential (PET-OMat) chose its cut and starting positions, from which r²SCAN relaxed it, with its middle held. A reconstruction may have been missed.", "The remaining notes are on the crystal's structure and ground state.", "A real form can lie above another if it is made at high pressure or temperature. DFT can also misrank two forms, as r²SCAN puts rutile above anatase, and hcp Co above bcc.", "In a wide-gap oxide of Ti, V, Nb, Ta, Mo or W, the gap in r²SCAN is typically 0 to 15% below the measured edge of absorption, by our tests.", "With spin–orbit coupling a gap in r²SCAN is usually too narrow, so it needn't be nearer the real one than the gap without."], "caution": "Some of these results are doubtful; see the notes after them.", "structure": {"cell": {"a": 7.361}, "sites": [["Sn", "4a", 0.3374, 0.3374, 0.3374], ["W", "4a", 0.6637, 0.6637, 0.6637], ["O", "4a", 0.8017, 0.8017, 0.8017], ["O", "12b", 0.0495, 0.3648, 0.2754]], "relaxed_in": "r²SCAN", "starting_structure": "a calculated one from the Open Quantum Materials Database", "slab": {"atoms": 72, "thickness_A": 15.6, "surface_cell": {"a": 7.36, "b": 10.41, "gamma": 90.0}}}, "values": {"surface_energy_J_per_m2": 0.26, "ionisation_energy_eV": 6.72, "electron_affinity_eV": 2.75, "ionisation_energy_hse06_eV": 7.1, "electron_affinity_hse06_eV": 2.38, "gap_at_face_eV": 3.54, "empty_surface_states_below_conduction_bottom_eV": 0.43, "tensile_surface_stress_averaged_over_directions_N_per_m": 0.3, "outer_atoms_move_out_from_slab_middle_A": {"Sn": -0.06, "O": -0.19}}, "ground_state": {"method": "r²SCAN", "program": "dft", "energy_above_hull_meV_per_atom": 28, "magnetic_order": "none"}, "notes_on_the_results": {"notes": ["The surface stress isn't converged with thickness: a thinner slab gives 0.1 N/m.", "The values leave out spin–orbit coupling, which takes the crystal's gap from 3.97 to 3.80 eV, and can move both band edges.", "The remaining notes are on the crystal's structure and ground state.", "Another structure of this formula, a measured one (COD 9007595) in space group Pnna, lies 26 meV per atom below the crystal."]}, "run_times": {"this_property": ["The learned potential PET-OMat, first guess at the structure, which DFT may not use (24 atoms): 12 s on 4 vCPUs (AMD EPYC).", "The learned potential PET-OMat, screening and relaxations of candidate slabs, 4 runs: from 3.0 min (at most 128 atoms, 1 face) to 7.2 min (at most 200 atoms, 3 faces) on 16 vCPUs, summing to 19 min.", "r²SCAN relaxation in a fixed cell, 6 runs (cell with vacuum): from 19 s (48 atoms, 6 k-points, 6 steps) to 2.5 min (144 atoms, 3 k-points, 8 steps) on 16 vCPUs, summing to 8.4 min.", "r²SCAN single point, 7 runs (cell with vacuum): from 21 s (48 atoms, 9 k-points) to 2.5 min (144 atoms, 6 k-points) on 16 vCPUs (Intel Xeon), summing to 6.0 min.", "r²SCAN single point, 5 runs: from 26 s (24 atoms, 36 k-points) to 54 s (48 atoms, 4 k-points, cell with vacuum) on 4 vCPUs (Intel Xeon), summing to 3.0 min.", "r²SCAN single point with band energies, 3 runs (cell with vacuum): from 1.8 min (72 atoms, 9 k-points, bands at 16 k-points) to 6.5 min (144 atoms, 6 k-points, bands at 14 k-points) on 16 vCPUs (Intel Xeon), summing to 11 min.", "r²SCAN single point with band energies (24 atoms, 3×3×3 k-mesh, bands at 1 k-point): 16 s on 4 vCPUs (Intel Xeon).", "HSE06 single point with band energies (24 atoms, 3×3×3 k-mesh, bands at 2 k-points): 41 s on 16 vCPUs (Intel Xeon).", "HSE06 single point, 3 runs (cell with vacuum): from 63 s (48 atoms, 4 k-points) to 4.1 min (96 atoms, 2 k-points) on 16 vCPUs (Intel Xeon), summing to 6.9 min.", "Together these used 14 vCPU-hours.", "These runs were for 3 cuts of its faces together."]}}